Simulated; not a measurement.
{"formula": "SrCaAu2As2", "space_group": "P-3m1", "property": "plasma frequency and Fermi velocity", "method": {"name": "r²SCAN", "program": "The DFT code and BoltzTraP2 26.3.1", "known_error": "In our tests on 28 metals, its plasma frequencies missed the measured ones by 13% in the median and were mostly too high, most of all in the magnets Fe and FeSn, at 1.7 and 2.6 times the measured."}, "caution": "Some of these results are doubtful; see the notes after them.", "structure": {"cell": {"a": 4.449, "c": 8.232}, "sites": [["Sr", "1a", 0, 0, 0], ["Ca", "1b", 0, 0, 0.5], ["Au", "2d", "1/3", "2/3", 0.2674], ["As", "2d", "1/3", "2/3", 0.7426]], "relaxed_in": "r²SCAN", "starting_structure": "a calculated one from the Open Quantum Materials Database"}, "values": {"plasma_frequency_eV": null, "rms_fermi_velocity_1e5_m_per_s": null, "resistivity_times_mean_free_path_1e-16_ohm_m2": null}, "ground_state": {"method": "r²SCAN", "program": "dft", "energy_above_hull_meV_per_atom": 0, "magnetic_order": "none"}, "notes_on_the_results": {"notes": ["BoltzTraP2 interpolated the bands from 9470 irreducible k-points. The sums over the Fermi surface are at 300 K, without spin–orbit coupling. The plasma frequency is Drude's, unscreened. All electrons are taken to have one mean free path λ, which isn't calculated. Correlations that make electrons heavier are left out. The figures below failed a check, so they are only a guide, and aren't given as values.", "The plasma frequency is 1.56 eV in the ab plane and 0.43 along c, with a root mean square of 1.30. The root-mean-square velocity is 6.98 × 10⁵ m/s. On their own k-mesh, these sums have 0.031 states per eV and atom at the Fermi level.", "The resistivity times λ is 158 × 10⁻¹⁶ Ω m² in the ab plane and 1100 along c, with a harmonic mean of 221. A product of over 999 isn't given as a value, since it is only rough, and the k-mesh's noise can make it far too low.", "These figures aren't settled: between the two densest k-meshes that were used, the lowest, the middle and the highest plasma frequency differ by 0.01, 0.15 and 0.15 eV, and their root mean square by 9%."]}, "run_times": {"this_property": ["r²SCAN single point with band energies, 2 runs (6 atoms, 375 k-points): 10 s (bands at 69 k-points) and 26 s (bands at 192 k-points) on 4 vCPUs (AMD EPYC).", "r²SCAN single point with band energies, 14 runs (6 atoms, 375 k-points): from 8 s (bands at 320 k-points) to 35 s (bands at 1,894 k-points) on 16 vCPUs (AMD EPYC), summing to 4.6 min.", "BoltzTraP2, band interpolation and Boltzmann transport, 4 runs (6 atoms, 5 bands): from 3 s (69 irreducible k-points) to 10 s (1,255 irreducible k-points) on 4 vCPUs (Intel Xeon), summing to 21 s.", "BoltzTraP2, band interpolation and Boltzmann transport, 2 runs (6 atoms, 5 bands): 44 s (3,472 irreducible k-points) and 5.3 min (9,470 irreducible k-points) on 32 vCPUs (Intel Xeon).", "Together these used 4.5 vCPU-hours."]}}